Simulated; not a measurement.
{"formula": "MnAl2Si", "space_group": "P6_3/mmc", "property": "band gap", "method": {"name": "HSE06, without phonons or spin–orbit coupling", "program": "dft", "known_error": "In our tests HSE06 closed several narrow gaps, of up to 0.3 eV, and an optical one of 0.75 eV. A zero can also be false where the real crystal has a lower symmetry."}, "notes": ["The remaining notes are on the crystal's structure and ground state.", "r²SCAN can give a metal moments that are too large, or that the real one lacks, and can choose the wrong order."], "caution": "Some of these results are doubtful; see the notes after them.", "values": {"band_gap_eV": 0.0, "sizes_of_the_largest_moments_within_atomic_spheres_μB": {"Mn": 1.91}}, "structure": {"cell": {"a": 3.983, "c": 7.943}, "sites": [["Mn", "2c", "1/3", "2/3", 0.25], ["Al", "4f", "1/3", "2/3", 0.5798], ["Si", "2b", 0, 0, 0.25]], "relaxed_in": "r²SCAN", "starting_structure": "a calculated one from the Alexandria database"}, "ground_state": {"method": "r²SCAN", "program": "dft", "energy_above_hull_meV_per_atom": 58, "band_gap_eV": 0.0, "magnetic_order": "antiferromagnetic"}, "notes_on_the_results": {"notes": ["The moments change markedly in HSE06: one on Mn is 1.91 μB, against 0.80 μB in r²SCAN.", "The remaining notes are on the crystal's structure and ground state.", "In its magnetic order, a distortion strains the crystal by up to 0.6%, which is averaged out in the structure that is given."]}, "run_times": {"this_property": ["HSE06 single point with band energies (16 atoms, 72 k-points, bands at 6 k-points, spin-polarised): 11 min on 16 vCPUs (AMD EPYC).", "HSE06 single point (16 atoms, 72 k-points, spin-polarised): 2.6 min on 16 vCPUs (AMD EPYC).", "Together these used 3.7 vCPU-hours."]}}